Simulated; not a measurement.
{"step": "CHNHC* → CNHC* + H*", "face": "Ni(111)", "about": "Part of a network of reactions for the thermal atomic layer deposition of Ni on itself. The slab was cut from the crystal at rev-vdW-DF2's lattice (a = 3.497 Å), and is 6.1 Å thick, with its lowest 50% of atoms held. It's a magnet in rev-vdW-DF2, with up to 0.7 μB on an atom, and the learned potentials that proposed its structures take no spin. In rev-vdW-DF2's tests of this slab with Cl, CO and an adatom, a finer k-mesh than the energies' moved an energy of adsorption by up to 0.01 eV (0.8%), a wider cell (where the site was the same) by 0.007 eV (0.4%), and more held layers by 0.01 eV (0.6%), where the percentages are of those energies' mean size. r²SCAN+rVV10 makes the clean slab a stronger magnet than rev-vdW-DF2 does (0.81 μB an atom against 0.65), and can stand apart on it: counted from CH₄ and H₂, it puts a C atom 0.48 eV higher, against at most 0.13 on the pure metals without spin.", "method": "Plane-wave PAW DFT in our DFT code. rev-vdW-DF2 made the structures and vibrations, from starts that learned potentials proposed, and r²SCAN+rVV10, optB88-vdW and RPBE are single points on those structures. optB88-vdW is close kin to rev-vdW-DF2, so their agreement shows little, and RPBE has no dispersion, so it binds large fragments too weakly. A star marks what is adsorbed. Each fragment is alone in its cell on a clean face, where a film that grows is crowded and rough. Energies are electronic, with no zero-point energy unless they say so. The slab is Ni64, with its lowest 32 atoms held, in a cell of 0.85 nm² by 22.5 Å, with a dipole correction. Its k-mesh is 2×2 shifted for structures and 3×3 shifted for energies, which are extrapolated from a Gaussian smearing of 0.2 eV. Each energy had a search for lower electronic states. rev-vdW-DF2's also tested for a magnet, and the other methods have spin only where it found one. Wavenumbers are with the slab held still, so by the reduced mass the stretch of a bond to one of its atoms is too low, by up to about half where that atom is much the lighter. Reactants and products are each at their lowest found, and apart, from runs that aren't among those timed here. Atoms count as bonded within 1.22 times the sum of their covalent radii plus 0.1 Å, and hollows of different stacking aren't told apart.", "search": "The learned potential PET-MAD began 18 scans and 40 guesses with the bonds half made, and refined the lowest, which it also tried at 24 other places. Another learned potential climbed from 32 copies of the lowest tops. DFT tried 3 of the lowest paths, and a lower one may exist. Moves between sites and conformers are taken to be faster than the step. One calculator jumped between all these structures, which is the likely cause of any warning on its trajectory's energy.", "known_errors": ["Against 15 barriers of small molecules on Ru, Rh, Ir and NiAl, derived from measurements (three are those of functionals that match molecular beams, one of them RPBE), the mean absolute error was 0.41 eV (46% of the mean size) in rev-vdW-DF2, 0.50 (55%) in r²SCAN+rVV10, 0.35 (39%) in optB88-vdW and 0.16 (18%) in RPBE. On average rev-vdW-DF2 put the 7 from the gas 0.56 eV (77%) too low, the 5 splittings on the surface 0.29 eV (31%) too low and the 3 recombinations 0.28 eV (22%) too high. In rev-vdW-DF2, 29 differences between them of over 0.2 eV (0.87 on average) were 58% off, and 86% had the right sign. So rev-vdW-DF2 missed our pass mark (0.2 eV and 25%, with differences under 50% off and 85% right in sign). RPBE met it. Trends between faces are barely tested. No measured case had a halogen, a precursor or a large ligand, or was on Mo or a silicide.", "A random 162 steps were searched again on PET-MAD alone, about three times as hard and from another seed. In rev-vdW-DF2 its top was over 0.1 eV lower (about 14% of a typical barrier) in 24, and that much higher in 11. Only 10 of the lower ones were converged saddles that lead to the products, and those were at most 0.5 eV lower.", "As a test of the program alone, VASP made r²SCAN+rVV10 single points on the same structures for 1099 steps of smaller fragments without spin. Its barriers differed from our DFT code's by a mean 0.004 eV (0.6% of their mean size), and by at most 0.03."], "outcome": "The top is a saddle that was converged on DFT's forces, with a negative curvature along its mode. DFT relaxations from its two sides gave the structures before and after it. Those could stop at 0.05 eV/Å, so either may be a shelf and no true minimum.", "top_above_the_reactants_eV": {"rev-vdW-DF2": 0.94, "r²SCAN+rVV10": 0.95, "optB88-vdW": 1.01, "RPBE": 1.03, "range": "0.09 eV, 9% of their mean size (0.07 eV without RPBE)"}, "reaction_energy_eV": {"rev-vdW-DF2": 0.19, "r²SCAN+rVV10": 0.17, "optB88-vdW": 0.25, "RPBE": 0.26, "range": "0.09 eV, 41% of their mean size (0.08 eV without RPBE)", "signs": "agree"}, "rates": {"about": "By transition-state theory, at kT/h over the highest in free energy of the top and the two sides, with no tunnelling, diffusion or count of equivalent paths. Where two fragments meet, a constant is per site, and is to be multiplied by both coverages. The adsorbate's atoms vibrate harmonically on a rigid slab, with imaginary modes and those under 50 cm⁻¹ raised to that, which understates the entropy of what is loosely bound.", "°C": [200, 300, 400], "forward": {"rev-vdW-DF2_zero_point_change_to_the_top_eV": -0.15, "rev-vdW-DF2_prefactor_over_the_top_at_300_°C_per_s": "8.4e+12", "log10_rate_constant_per_s": {"rev-vdW-DF2": [4.5, 6.0, 7.1], "r²SCAN+rVV10": [4.4, 5.9, 7.0], "optB88-vdW": [3.7, 5.4, 6.6], "RPBE": [3.4, 5.2, 6.4], "range": [1.1, 0.8, 0.7], "range_without_RPBE": [0.8, 0.6, 0.5]}}, "backward": {"rev-vdW-DF2_zero_point_change_to_the_top_eV": -0.04, "rev-vdW-DF2_prefactor_over_the_top_at_300_°C_per_s": "1.4e+13", "log10_rate_constant_per_s": {"rev-vdW-DF2": [5.5, 6.9, 7.9], "r²SCAN+rVV10": [5.2, 6.7, 7.7], "optB88-vdW": [5.4, 6.8, 7.8], "RPBE": [5.2, 6.7, 7.7], "range": [0.3, 0.2, 0.2], "range_without_RPBE": [0.3, 0.2, 0.2]}}}, "in_rev-vdW-DF2": {"apart": {"CHNHC*": "C to 3 Ni (×2); N to 1 Ni", "CNHC*": "C to 3 Ni (×2); N to 1 Ni", "H*": "H to 3 Ni"}, "along_the_path": {"before": {"eV_against_the_top_on_the_structures_mesh": -0.94, "parting_C4–H5_Å": 1.1, "bonded": "C to 3 Ni (×2); N to 1 Ni"}, "top": {"eV_against_the_top_on_the_structures_mesh": 0.0, "parting_C4–H5_Å": 1.74, "bonded": "C to 3 Ni (×2); N to 1 Ni; H to 1 Ni"}, "after": {"eV_against_the_top_on_the_structures_mesh": -0.75, "parting_C4–H5_Å": 2.75, "bonded": "C to 3 Ni (×2); N to 1 Ni; H to 3 Ni"}}, "at_the_top": {"bonds_to_the_slab_Å": {"C1–Ni(s)": [1.82, 1.85, 1.94], "N2–Ni(s)": [2.15], "C4–Ni(s)": [1.82, 1.84, 1.95], "H5–Ni(s)": [1.5]}, "own_bonds_Å": {"C1–N2": 1.42, "N2–H3": 1.03, "N2–C4": 1.41}, "bader_charge_e": -0.72, "bader_charges_e": {"C1": -0.06, "N2": -1.03, "H3": 0.42, "C4": 0.01, "H5": -0.05}, "work_function_eV": {"clean": 5.33, "with_it": 4.68}, "d_band_centre_of_the_bonded_atoms_when_clean_eV": -1.46, "moment_of_the_cell_μB": {"clean": 41.45, "with_it": 38.68}, "largest_move_of_a_slab_atom_Å": 0.25, "wavenumbers_cm-1": "769i 172 268 305 383 432 465 509 568 679 923 1103 1274 1819 3335", "structure_Å": "C1 0.00 0.00 1.24; N2 0.33 -1.16 1.99; H3 -0.30 -1.52 2.72; C4 1.15 -1.99 1.22; H5 0.80 -3.63 1.71; Ni(s) -1.34 0.76 0.21; Ni(s) -0.20 -1.42 -0.07; Ni(s) 1.15 0.79 0.07; Ni(s) 1.13 -3.56 0.25; Ni(s) 2.42 -1.38 0.05"}}, "run_times": ["a search for a fragment's poses with the learned potential PET-MAD (69 atoms): 494 s on 16 vCPUs (AMD EPYC).", "a search for a step's saddles with the learned potential PET-MAD (69 atoms): 491 s on 16 vCPUs (AMD EPYC).", "rev-vdW-DF2 search for a saddle and its ends in our DFT code, with the learned potential PET-MAD choosing the steps (69 atoms): 2,328 s on 16 vCPUs (Intel Xeon).", "rev-vdW-DF2 relaxation of a slab in our DFT code (64 atoms): 78 s on 16 vCPUs (AMD EPYC).", "rev-vdW-DF2 single point on a slab in our DFT code, with a search for lower electronic states, 3 runs (64 to 69 atoms): 139 to 168 s each on 16 vCPUs (AMD EPYC, Intel Xeon).", "r²SCAN+rVV10 single point on a slab in our DFT code, with a search for lower electronic states, 2 runs (64 to 69 atoms): 550 to 1,149 s each on 16 vCPUs (Intel Xeon).", "optB88-vdW single point on a slab in our DFT code, with a search for lower electronic states, 2 runs (64 to 69 atoms): 158 to 489 s each on 16 vCPUs (AMD EPYC, Intel Xeon).", "RPBE single point on a slab in our DFT code, with a search for lower electronic states, 2 runs (64 to 69 atoms): 245 to 316 s each on 16 vCPUs (Intel Xeon).", "searches for saddles and their ends with a learned potential, and not DFT (69 atoms): 19 s on one shared H100.", "rev-vdW-DF2 force constants of an adsorbate by finite differences in our DFT code (69 atoms): 1,759 s on 16 vCPUs (Intel Xeon)."]}